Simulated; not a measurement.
{"formula": "HgCd7Te8", "space_group": "F-43m", "property": "point defect", "of": {"defect": "Cd on Hg's site"}, "method": {"name": "HSE06 supercell at one k-point, with the atoms relaxed from where r²SCAN+rVV10 left them after a search in PBEsol, and corrected for its size, with r²SCAN+rVV10's changes of energy in a larger supercell of 128 atoms", "program": "VASP 6.6.1, with our DFT code for the band gap and the permittivities, and pydefect 0.10.1 for the correction", "known_error": "This sort of defect wasn't checked systematically, but donors' levels deeper than 0.1 eV were 0.3 eV from measured ones on average, and anion vacancies' 0.5 eV; those tests had no larger supercell and no relaxation in the hybrid."}, "notes": ["Charges from +2 to −2 were calculated, in a supercell of 64 atoms whose images lie 13.0 Å apart. There, at one mean-value k-point, away from Γ, VASP relaxed 17 defect structures with PBEsol, and then, with r²SCAN+rVV10, the best at each charge that the defect held. A relaxation stops, often at its first step in the second functional, once it is predicted to gain under 4 meV more in the first or 8 meV in the second, and that gain is counted. One that runs out of steps may have up to 50 meV left. The size correction (after Kumagai and Oba) uses a static permittivity of 11.7.", "An electron that might trap itself beside it wasn't sought. Only the nearest neighbours are listed, so longer bonds may be left out.", "The remaining notes are on the crystal's structure and ground state.", "Without spin–orbit coupling, a narrow gap in r²SCAN+rVV10 of a compound of Sb, Te, Hg or Tl can be too wide as well as too narrow.", "With spin–orbit coupling a gap in r²SCAN+rVV10 is usually too narrow, so it needn't be nearer the real one than the gap without."], "caution": "The crystal's structure or ground state is in some doubt; see the notes after the results.", "values": {"host_band_gap_eV": 1.28, "stable_charges": [0], "transition_levels": []}, "structure": {"cell": {"a": 13.037}, "sites": [["Hg", "4a", 0, 0, 0], ["Cd", "4b", 0.5, 0.5, 0.5], ["Cd", "24g", 0.0003, 0.25, 0.25], ["Te", "16e", 0.375, 0.375, 0.375], ["Te", "16e", 0.8747, 0.8747, 0.8747]], "relaxed_in": "r²SCAN+rVV10", "starting_structure": "an ordered model of a disordered alloy, made by putting other elements into a structure from the Materials Project or the Crystallography Open Database and relaxing it with the learned potential PET-OMat"}, "ground_state": {"method": "r²SCAN+rVV10", "program": "our DFT code", "energy_above_hull_meV_per_atom": 2, "magnetic_order": "none"}, "notes_on_the_results": {"notes": ["VASP then relaxed the perfect cell and two of the defect's structures in HSE06, on the same lattice but without dispersion forces. The perfect cell's atoms moved by up to 0.01 Å, which gained 0.01 eV, and the defect's structures were given the same moves beforehand. The valence-band top is the perfect cell's highest level, moved by r²SCAN's step from its k-point to the true top, and the gap of 1.3 eV is HSE06's by our DFT code. These values leave out spin–orbit coupling, which narrows the ground state's gap by 0.25 eV.", "With r²SCAN+rVV10, VASP also relaxed the states that are stable or nearly so in a larger supercell, of 128 atoms whose images lie 18.4 Å apart, and corrected them likewise. That changed their energies by 0.00 eV at 0. HSE06 wasn't run in that cell, and its energies at those charges are given the same changes.", "The defect is neutral at every Fermi level, with no level found in the gap. No positive state was found to be stable in the gap. No negative state was found to be stable in the gap.", "Counting from the valence-band top, the study from r²SCAN+rVV10's energies, in the same gap, has no level in the gap.", "At a charge of 0, it has 4 Te at 2.83 Å, where Hg had 4 Te at 2.82 Å.", "The defect's own relaxation in HSE06 gained 0.02 eV at +2 and 0.00 eV at 0.", "The remaining notes are on the crystal's structure and ground state.", "The ground state's band edges weren't searched for again with spin–orbit coupling, so its gap with that may be too wide."]}, "run_times": {"this_property": ["Our DFT code, r²SCAN single point, 2 runs (16 atoms): 5 s (16 k-points) and 16 s (4×4×4 k-mesh) on 4 vCPUs (AMD EPYC).", "Our DFT code, r²SCAN single point with band energies (16 atoms, 4×4×4 k-mesh, bands at 20 k-points): 15 s on 16 vCPUs (AMD EPYC).", "Our DFT code, r²SCAN single point with band energies, 2 runs (16 atoms, 4×4×4 k-mesh): 23 s (bands at 2 k-points) and 26 s (bands at 4 k-points) on 4 vCPUs (AMD EPYC).", "Our DFT code, HSE06 single point with band energies (16 atoms, 3×3×3 k-mesh, bands at 1 k-point): 93 s on 16 vCPUs (AMD EPYC).", "Our DFT code, r²SCAN DFPT Γ-point phonons, permittivity and Born charges with their ground state (16 atoms, 4×4×4 k-mesh, further k-points of its own for the field's response): 3.0 min on 16 vCPUs (AMD EPYC).", "pydefect, finite-size charge corrections, 15 runs: 2 to 3 s each on 4 vCPUs, summing to 33 s.", "Its runs, timed or not, include those on the perfect crystal, and the semilocal search for the defect's structures."]}}